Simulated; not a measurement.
{"formula": "C18H15NO5", "space_group": "Cc", "property": "orbital make-up of the electronic states", "method": {"name": "r²SCAN+rVV10, with Löwdin's projections of the states", "program": "our DFT code", "known_error": "In our tests on 61 crystals, our DFT code and VASP agreed within 0.05 eV on a centre and 1 point on a share nine times in ten, but another choice of orbitals often changes a share by 10 to 60% of itself, and typically moves a centre by 0.1 eV, or by 0.3 for an early metal's d and 0.7 for a metal's p."}, "notes": ["Our DFT code projects the states on free atoms' orbitals, made orthogonal by Löwdin's method, and our own script averages over energy, so counts and shares are approximate.", "A shell's centre is the mean energy of the middle 80% of its filled states, over all its element's atoms, and its marks are the means around their 10% and 90% points. Its count includes its share of the bonds, so a formally empty shell has one too.", "Energies are from the valence-band top, and states are counted down to −12 eV. A shell may have gaps between its marks, so its centre is a mean and needn't be a level. Weight in a distant band can pull a mark far out, and the centre too.", "The shares of the highest filled and the lowest empty state are means over any states that are degenerate with them. Those within 0.3 eV can differ, since a flatter band nearby can outweigh that state.", "The rest of the states lies in shells that aren't named, such as most elements' outer s, or in no orbital, as between the atoms.", "The remaining notes are on the crystal's structure and ground state.", "In a crystal of molecules, the gap in r²SCAN+rVV10 was typically 35 to 45% narrower than by G₀W₀ in our tests."], "caution": "Some of these results are doubtful; see the notes after them.", "values": {"filled_shells": {"C 2p": {"electrons_per_atom": 2.7, "centre_eV": -5.46, "lower_mark_eV": -10.0, "upper_mark_eV": -1.5}, "H 1s": {"electrons_per_atom": 0.7, "centre_eV": -5.93, "lower_mark_eV": -10.3, "upper_mark_eV": -3.3}, "O 2p": {"electrons_per_atom": 4.4, "centre_eV": -5.19, "lower_mark_eV": -9.4, "upper_mark_eV": -2.2}, "N 2p": {"electrons_per_atom": 3.7, "centre_eV": -5.24, "lower_mark_eV": -9.8, "upper_mark_eV": -0.2}}, "shares_within_0.3_eV_of_the_valence_band_top_percent": {"C 2p": 59, "N 2p": 28, "O 2p": 9, "H 1s": 2, "the rest": 3}, "shares_within_0.3_eV_of_the_conduction_band_bottom_percent": {"C 2p": 65, "O 2p": 24, "H 1s": 2, "N 2p": 1, "the rest": 8}, "shares_of_the_highest_filled_state_percent": {"C 2p": 56, "N 2p": 31, "O 2p": 8, "H 1s": 2, "the rest": 3}, "shares_of_the_lowest_empty_state_percent": {"C 2p": 70, "O 2p": 20, "H 1s": 1, "the rest": 8}}, "structure": {"cell": {"a": 12.568, "b": 12.665, "c": 9.694, "beta": 102.78}, "sites": [["C", "4a", 0, -0.0103, 0], ["C", "4a", 0.0249, 0.4805, 0.5346], ["C", "4a", 0.0353, 0.0766, 0.0861], ["C", "4a", 0.1137, 0.2944, 0.7187], ["C", "4a", 0.1163, 0.2907, 0.4593], ["C", "4a", 0.1442, 0.4618, 0.5872], ["C", "4a", 0.1657, 0.3422, 0.6027], ["C", "4a", 0.3031, -0.0099, 0.9221], ["C", "4a", 0.3134, 0.4742, 0.5125], ["C", "4a", 0.335, 0.2545, 0.1957], ["C", "4a", 0.3497, 0.3853, 0.5951], ["C", "4a", 0.361, 0.0831, 0.5169], ["C", "4a", 0.3551, 0.0782, 0.8823], ["C", "4a", 0.3898, 0.4643, 0.9637], ["C", "4a", 0.4506, 0.288, 0.2573], ["C", "4a", 0.4597, 0.3607, 0.6331], ["C", "4a", 0.4715, 0.0677, 0.5736], ["C", "4a", 0.4656, 0.0904, 0.9383], ["H", "4a", 0.0578, 0.0593, 0.4615], ["H", "4a", 0.1212, 0.0966, 0.1161], ["H", "4a", 0.1744, 0.4991, 0.691], ["H", "4a", 0.1837, 0.4283, 0.9463], ["H", "4a", 0.217, 0.0222, 0.3778], ["H", "4a", 0.282, 0.2869, 0.2603], ["H", "4a", 0.3199, 0.1521, 0.5451], ["H", "4a", 0.3122, 0.1369, 0.8095], ["H", "4a", 0.3075, 0.2824, 0.0872], ["H", "4a", 0.3274, 0.1686, 0.1967], ["H", "4a", 0.3615, 0.3956, 0.8991], ["H", "4a", 0.4609, 0.3735, 0.2589], ["H", "4a", 0.4824, 0.2567, 0.3629], ["H", "4a", 0.4852, 0.2937, 0.7014], ["H", "4a", 0.5175, 0.1236, 0.6483], ["O", "4a", 0.0165, 0.3242, 0.3905], ["O", "4a", 0.0181, 0.2524, 0.6634], ["O", "4a", 0.1578, 0.298, 0.8429], ["O", "4a", 0.1605, 0.2223, 0.4071], ["O", "4a", 0.2781, 0.3201, 0.6451], ["N", "4a", 0.2022, 0.4969, 0.481]], "relaxed_in": "r²SCAN+rVV10", "starting_structure": "a measured one from the Crystallography Open Database"}, "ground_state": {"method": "r²SCAN+rVV10", "program": "our DFT code", "energy_above_hull_meV_per_atom": 234, "magnetic_order": "none"}, "notes_on_the_results": {"notes": ["What a shell has below the lowest energy that is counted, as in the 2s bands of N, O and F, is left out, so its count can be short. That limit may run through a band here, so the marks and centres of C 2p and H 1s may depend on it.", "The remaining notes are on the crystal's structure and ground state.", "Its volume ends 7% smaller than in the measured structure from which it began. The calculation leaves out thermal and zero-point expansion."]}, "run_times": {"this_property": ["Our DFT code, r²SCAN+rVV10 single point with density of states (78 atoms, 3×3×3 k-mesh, 294-point k-mesh for the density of states): 4.3 min on 16 vCPUs (Intel Xeon)."]}}